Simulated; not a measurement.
{"formula": "Mg3(BO3)2", "space_group": "R-3c", "property": "electric field gradients and quadrupole couplings", "method": {"name": "r²SCAN", "program": "dft", "known_error": "In our tests on 74 crystals, 83 quadrupole couplings of various elements lay typically 10% from the measured ones, and within 25% four times in five, though small ones can be far off."}, "notes": ["The gradients are for atoms at rest. Vzz is the tensor's principal value of largest size. A coupling is the size of eQVzz/h, for the isotope's tabulated quadrupole moment Q (Stone, IAEA, INDC(NDS)-0833, 2021).", "The remaining notes are on the crystal's structure and ground state.", "The gap in r²SCAN is typically 20 to 30% too narrow, by our tests."], "caution": "Some of these results are doubtful; see the notes after them.", "values": {"sites": {"Mg": {"Vzz_1e21_V_per_m2": 0.87, "asymmetry": 0.34, "isotope": "25Mg", "quadrupole_coupling_size_MHz": 4.21, "highest_NQR_line_MHz": 1.24}, "B": {"Vzz_1e21_V_per_m2": 2.82, "asymmetry": 0.0, "Vzz_axis": "along c", "isotope": "11B", "quadrupole_coupling_size_MHz": 2.76, "highest_NQR_line_MHz": 1.38}, "O": {"Vzz_1e21_V_per_m2": 4.37, "asymmetry": 1.0, "isotope": "17O", "quadrupole_coupling_size_MHz": 2.71, "highest_NQR_line_MHz": 0.716}}}, "structure": {"cell": {"a": 8.016, "c": 10.94}, "sites": [["Mg", "18e", 0.3523, 0, 0.25], ["B", "12c", 0, 0, 0.1207], ["O", "36f", 0.0188, 0.1791, 0.3833]], "relaxed_in": "r²SCAN", "starting_structure": "a guess, made by putting other elements into another crystal's structure, and relaxing or resizing it with learned potentials"}, "ground_state": {"method": "r²SCAN", "program": "dft", "energy_above_hull_meV_per_atom": 172, "magnetic_order": "none"}, "notes_on_the_results": {"notes": ["By Löwdin's projections, B's p orbital along the axis of Vzz holds 0.56 electrons, and the two across it 0.67 each on average. These counts move charge from anions to cations, so they compare only between sites with like neighbours, and to about 0.03 electron. In our tests an imbalance of under 0.2 electron followed the gradient poorly.", "Where the asymmetry is near 1, Vzz's sign and axis say little.", "The remaining notes are on the crystal's structure and ground state.", "The crystal lies 172 meV per atom above another structure of this formula, a measured one (COD 9011448) in space group Pnnm."]}, "run_times": {"this_property": ["r²SCAN single point with electric field gradients (22 atoms, 200 k-points): 12 s on 4 vCPUs (AMD EPYC).", "r²SCAN single point (22 atoms, 200 k-points): 17 s on 4 vCPUs (AMD EPYC).", "Together these used 1.9 vCPU-minutes."]}}